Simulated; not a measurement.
{"formula": "RbBeP", "space_group": "C2/m", "property": "band gap", "method": {"name": "HSE06, without phonons or spin–orbit coupling, but for the values that name the coupling", "program": "dft", "known_error": "In our tests on 150 semiconductors to which it gave 1 to 4 eV, HSE06 missed the measured gap by 0.3 eV on average, and was up to about 1 eV too narrow in ionic ones."}, "notes": ["HSE06's band edges were sought on its k-mesh, at points where the ground state's bands lie at or near their edges, and where its own levels pointed to a narrower gap. So a place that symmetry doesn't fix is usually taken from those bands, and is only rough.", "Coordinates of k are in the reciprocal axes of the conventional cell."], "values": {"band_gap_eV": 2.71, "gap_type": "indirect", "valence_top_at": "zone-boundary point k = (1, 0, 0)", "conduction_bottom_at": "near k = (0.36, 0.45, 0.2)", "least_direct_gap_eV": 2.8, "least_direct_gap_at": "Γ", "band_gap_with_spin_orbit_eV": 2.71}, "structure": {"cell": {"a": 13.14, "b": 3.727, "c": 6.168, "beta": 105.83}, "sites": [["Rb", "4i", 0.0887, 0, 0.3107], ["Be", "4i", 0.2152, 0, 0.9174], ["P", "4i", 0.3567, 0, 0.1931]], "relaxed_in": "r²SCAN+rVV10", "starting_structure": "a calculated one from the Alexandria database"}, "ground_state": {"method": "r²SCAN+rVV10", "program": "dft", "energy_above_hull_meV_per_atom": 0, "band_gap_eV": 2.27, "magnetic_order": "none"}, "notes_on_the_results": {"notes": ["Spin–orbit coupling doesn't change the gap in r²SCAN on this structure, and so is taken not to change HSE06's."]}, "run_times": {"this_property": ["HSE06 single point with band energies (6 atoms, 72 k-points, bands at 8 k-points): 10 s on 16 vCPUs (Intel Xeon).", "r²SCAN single point, 2 runs (6 atoms): 5 s (72 k-points) and 9 s (270 k-points) on 4 vCPUs (Intel Xeon).", "r²SCAN single point with band energies, 3 runs (6 atoms, 72 k-points): from 7 s (bands at 58 k-points) to 12 s (bands at 139 k-points) on 4 vCPUs (Intel Xeon), summing to 27 s.", "r²SCAN+SOC single point with band energies (6 atoms, 72 k-points, with a search for the band edges over many further k-points): 9 s on 16 vCPUs (Intel Xeon).", "Together these used 7.8 vCPU-minutes.", "Of these, the runs added for a study of the band edges with spin–orbit coupling (methods run: r²SCAN, r²SCAN+SOC) used 5.1 vCPU-minutes.", "A calculation may also rest on runs that weren't added for it."]}}